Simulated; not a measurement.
{"series": "Core levels after adsorption of Ru(chd)(CO)3 on the metals, nitrides and oxides that meet in selective deposition", "what_changes": "the surface", "about": "These values are gathered from the members' own records, and the series may have further members that aren't given here. A pair of members is compared in the methods that have both. The methods disagree on it if two put it in opposite orders, each by more than any stated margin, and it's otherwise too close to tell if one is within that margin. Signs are counted likewise. A percentage is null where the mean size is within the margin. Agreement between methods doesn't show that they're right.", "quantities": [{"quantity": "Ru 3d5/2 binding energy from the Fermi level, in eV", "methods_and_checks": ["Plane-wave PAW DFT in VASP 6.6.1, as the difference of total energies with and without a core hole, corrected on a surface for the hole's periodic images. Each functional takes the same structure, which r²SCAN+rVV10 in our DFT code relaxed, mostly from a learned potential's proposal. Each element's binding energies are tied to one measured line, so the functionals' agreement on their size shows little, and it's their changes between members that test them. The runs have a frozen core, and on our test molecules r²SCAN's 2p shifts of Al, Si, P and S were on average 6 to 7% larger than all-electron PySCF's, by up to 0.6 eV, and some metals' were off by as large a share or more. A small shift whose initial- and final-state parts nearly cancel can be off by a larger one. A member with unlike atoms of an element gives the sort that its note names. Unless the quantity names an element, that atom can be of another element from one member to the next, as the one that binds comes first. Outside metals each face has its own zero, its vacuum level, so a change of binding energy between faces includes that of their potentials, and spectra wouldn't show it as it stands. Members can differ in their site and coverage, and their own records have the known errors."], "members": [{"member": "bare Cu(111)", "note": "3d5/2 of Ru in Ru(chd)(CO)3, bonded to 5 C, and to 2 Cu of the surface; its own record has a doubt; its sort is unchecked against measurements", "r²SCAN": 280.33, "RPBE": 280.31, "PBEsol": 280.25}, {"member": "bare Co(0001)", "note": "3d5/2 of Ru in Ru(chd)(CO)3, bonded to 7 C, and to Co of the surface; its sort is unchecked against measurements", "r²SCAN": 280.49, "RPBE": 280.45, "PBEsol": 280.38}, {"member": "bare Ru(0001)", "note": "3d5/2 of Ru in Ru(chd)(CO)3, bonded to 7 C, and to 2 Ru of the surface; its sort is unchecked against measurements", "r²SCAN": 280.6, "RPBE": 280.58, "PBEsol": 280.5}, {"member": "Ru(0001), with a quarter layer of O in hcp hollows (2×2)", "note": "3d5/2 of Ru in Ru(chd)(CO)3, bonded to 7 C, and to 3 Ru of the surface; its sort is unchecked against measurements", "r²SCAN": 280.71, "RPBE": 280.68, "PBEsol": 280.61}, {"member": "bare Mo(110)", "note": "3d5/2 of Ru in Ru(chd)(CO)3, bonded to 7 C, and to Mo of the surface; its sort is unchecked against measurements", "r²SCAN": 280.69, "RPBE": 280.66, "PBEsol": 280.59}, {"member": "Mo(110), with half a layer of O in threefold hollows (2×1)", "note": "3d5/2 of Ru in Ru(chd)(CO)3, bonded to 7 C; its sort is unchecked against measurements", "r²SCAN": 280.56, "RPBE": 280.53, "PBEsol": 280.47}, {"member": "bare W(110)", "note": "3d5/2 of Ru in Ru(chd)(CO)3, bonded to 5 C, and to 2 W of the surface; its own record has a doubt; its sort is unchecked against measurements", "r²SCAN": 280.2, "RPBE": 280.19, "PBEsol": 280.14}, {"member": "bare TiN(100)", "note": "3d5/2 of Ru in Ru(chd)(CO)3, bonded to 7 C; its sort is unchecked against measurements", "r²SCAN": 281.89, "RPBE": 281.72, "PBEsol": 281.59}], "agreement": {"margin": 0.1, "all methods": {"on_each_member's_sign": {"agree": 8, "disagree": 0}, "on_each_pair's_order": {"agree": 23, "disagree": 0, "too_close_to_tell": 5}}, "RPBE against r²SCAN": {"on_each_member's_sign": {"agree": 8, "disagree": 0}, "on_each_pair's_order": {"agree": 23, "disagree": 0, "too_close_to_tell": 5}, "mean_difference": -0.0437, "mean_absolute_difference_as_percent_of_the_mean_size": 0.0, "mean_absolute_difference_in_changes_between_members_as_percent_of_their_mean_size": 8.7}, "PBEsol against r²SCAN": {"on_each_member's_sign": {"agree": 8, "disagree": 0}, "on_each_pair's_order": {"agree": 24, "disagree": 0, "too_close_to_tell": 4}, "mean_difference": -0.117, "mean_absolute_difference_as_percent_of_the_mean_size": 0.0, "mean_absolute_difference_in_changes_between_members_as_percent_of_their_mean_size": 12.9}}}, {"quantity": "shift from free Ru(chd)(CO)3's Ru bonded to 7 C, in eV", "methods_and_checks": ["Plane-wave PAW DFT in VASP 6.6.1, as the difference of total energies with and without a core hole, corrected on a surface for the hole's periodic images. Each functional takes the same structure, which r²SCAN+rVV10 in our DFT code relaxed, mostly from a learned potential's proposal. Each element's binding energies are tied to one measured line, so the functionals' agreement on their size shows little, and it's their changes between members that test them. The runs have a frozen core, and on our test molecules r²SCAN's 2p shifts of Al, Si, P and S were on average 6 to 7% larger than all-electron PySCF's, by up to 0.6 eV, and some metals' were off by as large a share or more. A small shift whose initial- and final-state parts nearly cancel can be off by a larger one. A member with unlike atoms of an element gives the sort that its note names. Unless the quantity names an element, that atom can be of another element from one member to the next, as the one that binds comes first. Outside metals each face has its own zero, its vacuum level, so a change of binding energy between faces includes that of their potentials, and spectra wouldn't show it as it stands. Members can differ in their site and coverage, and their own records have the known errors."], "members": [{"member": "bare Cu(111)", "note": "3d5/2 of Ru in Ru(chd)(CO)3, bonded to 5 C, and to 2 Cu of the surface; counted from free Ru(chd)(CO)3's Ru bonded to 7 C; its own record has a doubt; its sort is unchecked against measurements", "r²SCAN": -2.23, "RPBE": -2.3, "PBEsol": -2.06}, {"member": "bare Co(0001)", "note": "3d5/2 of Ru in Ru(chd)(CO)3, bonded to 7 C, and to Co of the surface; counted from free Ru(chd)(CO)3's Ru bonded to 7 C; its sort is unchecked against measurements", "r²SCAN": -1.92, "RPBE": -1.99, "PBEsol": -1.75}, {"member": "bare Ru(0001)", "note": "3d5/2 of Ru in Ru(chd)(CO)3, bonded to 7 C, and to 2 Ru of the surface; counted from free Ru(chd)(CO)3's Ru bonded to 7 C; its sort is unchecked against measurements", "r²SCAN": -1.76, "RPBE": -1.78, "PBEsol": -1.56}, {"member": "Ru(0001), with a quarter layer of O in hcp hollows (2×2)", "note": "3d5/2 of Ru in Ru(chd)(CO)3, bonded to 7 C, and to 3 Ru of the surface; counted from free Ru(chd)(CO)3's Ru bonded to 7 C; its sort is unchecked against measurements", "r²SCAN": -1.5, "RPBE": -1.52, "PBEsol": -1.33}, {"member": "bare Mo(110)", "note": "3d5/2 of Ru in Ru(chd)(CO)3, bonded to 7 C, and to Mo of the surface; counted from free Ru(chd)(CO)3's Ru bonded to 7 C; its sort is unchecked against measurements", "r²SCAN": -2.09, "RPBE": -2.12, "PBEsol": -1.91}, {"member": "Mo(110), with half a layer of O in threefold hollows (2×1)", "note": "3d5/2 of Ru in Ru(chd)(CO)3, bonded to 7 C; counted from free Ru(chd)(CO)3's Ru bonded to 7 C; its sort is unchecked against measurements", "r²SCAN": -1.76, "RPBE": -1.79, "PBEsol": -1.61}, {"member": "bare W(110)", "note": "3d5/2 of Ru in Ru(chd)(CO)3, bonded to 5 C, and to 2 W of the surface; counted from free Ru(chd)(CO)3's Ru bonded to 7 C; its own record has a doubt; its sort is unchecked against measurements", "r²SCAN": -2.29, "RPBE": -2.35, "PBEsol": -2.18}, {"member": "bare TiN(100)", "note": "3d5/2 of Ru in Ru(chd)(CO)3, bonded to 7 C; counted from free Ru(chd)(CO)3's Ru bonded to 7 C; its sort is unchecked against measurements", "r²SCAN": -2.81, "RPBE": -2.88, "PBEsol": -2.73}, {"member": "hydroxylated α-Al₂O₃(0001), with 15.3 bridging OH per nm²", "note": "3d5/2 of Ru in Ru(chd)(CO)3 (which has no bond to the surface), bonded to 7 C; counted from free Ru(chd)(CO)3's Ru bonded to 7 C; its sort is unchecked against measurements", "r²SCAN": -0.85, "HSE06": -0.85, "PBEsol": -0.88}, {"member": "hydroxylated monoclinic HfO₂(-111), with 2.3 terminal OH and 2.3 bridging OH per nm²", "note": "3d5/2 of Ru in Ru(chd)(CO)3, bonded to 7 C; counted from free Ru(chd)(CO)3's Ru bonded to 7 C; its sort is unchecked against measurements", "r²SCAN": -0.17, "HSE06": -0.18, "PBEsol": -0.24}, {"member": "amorphous SiO₂ with 4.1 OH per nm²", "note": "3d5/2 of Ru in Ru(chd)(CO)3 (which has no bond to the surface), bonded to 7 C; counted from free Ru(chd)(CO)3's Ru bonded to 7 C; its sort is unchecked against measurements", "r²SCAN": -0.28, "HSE06": -0.3, "PBEsol": -0.33}], "agreement": {"margin": 0.1, "all methods": {"on_each_member's_sign": {"agree": 11, "disagree": 0}, "on_each_pair's_order": {"agree": 52, "disagree": 0, "too_close_to_tell": 3}}, "PBEsol against r²SCAN": {"on_each_member's_sign": {"agree": 11, "disagree": 0}, "on_each_pair's_order": {"agree": 52, "disagree": 0, "too_close_to_tell": 3}, "mean_difference": 0.0982, "mean_absolute_difference_as_percent_of_the_mean_size": 7.8, "mean_absolute_difference_in_changes_between_members_as_percent_of_their_mean_size": 11.6}, "RPBE against r²SCAN": {"on_each_member's_sign": {"agree": 8, "disagree": 0}, "on_each_pair's_order": {"agree": 26, "disagree": 0, "too_close_to_tell": 2}, "mean_difference": -0.0463, "mean_absolute_difference_as_percent_of_the_mean_size": 2.3, "mean_absolute_difference_in_changes_between_members_as_percent_of_their_mean_size": 5.6}, "HSE06 against r²SCAN": {"on_each_member's_sign": {"agree": 3, "disagree": 0}, "on_each_pair's_order": {"agree": 3, "disagree": 0}, "mean_difference": -0.01, "mean_absolute_difference_as_percent_of_the_mean_size": 2.3, "mean_absolute_difference_in_changes_between_members_as_percent_of_their_mean_size": 2.9}}}, {"quantity": "C 1s binding energy from the Fermi level, in eV", "methods_and_checks": ["Plane-wave PAW DFT in VASP 6.6.1, as the difference of total energies with and without a core hole, corrected on a surface for the hole's periodic images. Each functional takes the same structure, which r²SCAN+rVV10 in our DFT code relaxed, mostly from a learned potential's proposal. Each element's binding energies are tied to one measured line, so the functionals' agreement on their size shows little, and it's their changes between members that test them. The runs have a frozen core, and on our test molecules r²SCAN's 2p shifts of Al, Si, P and S were on average 6 to 7% larger than all-electron PySCF's, by up to 0.6 eV, and some metals' were off by as large a share or more. A small shift whose initial- and final-state parts nearly cancel can be off by a larger one. A member with unlike atoms of an element gives the sort that its note names. Unless the quantity names an element, that atom can be of another element from one member to the next, as the one that binds comes first. Outside metals each face has its own zero, its vacuum level, so a change of binding energy between faces includes that of their potentials, and spectra wouldn't show it as it stands. Members can differ in their site and coverage, and their own records have the known errors."], "members": [{"member": "bare Cu(111)", "note": "1s of C in Ru(chd)(CO)3, bonded to O and Ru, and to Cu of the surface; its own record has a doubt; its sort is unchecked against measurements", "r²SCAN": 285.93, "RPBE": 285.81, "PBEsol": 286.03}, {"member": "bare Co(0001)", "note": "1s of C in Ru(chd)(CO)3, bonded to O and Ru, and to 2 Co of the surface; its sort is unchecked against measurements", "r²SCAN": 285.45, "RPBE": 285.43, "PBEsol": 285.63}, {"member": "bare Ru(0001)", "note": "1s of C in Ru(chd)(CO)3, bonded to O and Ru, and to 3 Ru of the surface; its sort is unchecked against measurements", "r²SCAN": 285.38, "RPBE": 285.38, "PBEsol": 285.58}, {"member": "Ru(0001), with a quarter layer of O in hcp hollows (2×2)", "note": "1s of C in Ru(chd)(CO)3, bonded to O and Ru, and to 3 Ru of the surface; its sort is unchecked against measurements", "r²SCAN": 285.47, "RPBE": 285.47, "PBEsol": 285.67}, {"member": "bare Mo(110)", "note": "1s of C in Ru(chd)(CO)3, bonded to O and Ru, and to 3 Mo of the surface; its sort is unchecked against measurements", "r²SCAN": 284.73, "RPBE": 284.8, "PBEsol": 285.01}, {"member": "Mo(110), with half a layer of O in threefold hollows (2×1)", "note": "1s of C in Ru(chd)(CO)3, bonded to O and Ru, and to 3 Mo of the surface; its sort is unchecked against measurements", "r²SCAN": 284.67, "RPBE": 284.71, "PBEsol": 284.93}, {"member": "bare W(110)", "note": "1s of C in Ru(chd)(CO)3, bonded to O and Ru, and to 3 W of the surface; its own record has a doubt; its sort is unchecked against measurements", "r²SCAN": 284.66, "RPBE": 284.71, "PBEsol": 284.92}, {"member": "bare TiN(100)", "note": "1s of C in Ru(chd)(CO)3, bonded to O and Ru, and to Ti of the surface; its sort is unchecked against measurements", "r²SCAN": 284.92, "RPBE": 284.85, "PBEsol": 285.08}], "agreement": {"margin": 0.1, "all methods": {"on_each_member's_sign": {"agree": 8, "disagree": 0}, "on_each_pair's_order": {"agree": 21, "disagree": 0, "too_close_to_tell": 7}}, "RPBE against r²SCAN": {"on_each_member's_sign": {"agree": 8, "disagree": 0}, "on_each_pair's_order": {"agree": 21, "disagree": 0, "too_close_to_tell": 7}, "mean_difference": -0.00625, "mean_absolute_difference_as_percent_of_the_mean_size": 0.0, "mean_absolute_difference_in_changes_between_members_as_percent_of_their_mean_size": 13.6}, "PBEsol against r²SCAN": {"on_each_member's_sign": {"agree": 8, "disagree": 0}, "on_each_pair's_order": {"agree": 21, "disagree": 0, "too_close_to_tell": 7}, "mean_difference": 0.205, "mean_absolute_difference_as_percent_of_the_mean_size": 0.1, "mean_absolute_difference_in_changes_between_members_as_percent_of_their_mean_size": 12.9}}}, {"quantity": "shift from free Ru(chd)(CO)3's C bonded to O and Ru, in eV", "methods_and_checks": ["Plane-wave PAW DFT in VASP 6.6.1, as the difference of total energies with and without a core hole, corrected on a surface for the hole's periodic images. Each functional takes the same structure, which r²SCAN+rVV10 in our DFT code relaxed, mostly from a learned potential's proposal. Each element's binding energies are tied to one measured line, so the functionals' agreement on their size shows little, and it's their changes between members that test them. The runs have a frozen core, and on our test molecules r²SCAN's 2p shifts of Al, Si, P and S were on average 6 to 7% larger than all-electron PySCF's, by up to 0.6 eV, and some metals' were off by as large a share or more. A small shift whose initial- and final-state parts nearly cancel can be off by a larger one. A member with unlike atoms of an element gives the sort that its note names. Unless the quantity names an element, that atom can be of another element from one member to the next, as the one that binds comes first. Outside metals each face has its own zero, its vacuum level, so a change of binding energy between faces includes that of their potentials, and spectra wouldn't show it as it stands. Members can differ in their site and coverage, and their own records have the known errors."], "members": [{"member": "bare Cu(111)", "note": "1s of C in Ru(chd)(CO)3, bonded to O and Ru, and to Cu of the surface; counted from free Ru(chd)(CO)3's C bonded to O and Ru; its own record has a doubt; its sort is unchecked against measurements", "r²SCAN": -2.28, "RPBE": -2.32, "PBEsol": -2.1}, {"member": "bare Co(0001)", "note": "1s of C in Ru(chd)(CO)3, bonded to O and Ru, and to 2 Co of the surface; counted from free Ru(chd)(CO)3's C bonded to O and Ru; its sort is unchecked against measurements", "r²SCAN": -2.61, "RPBE": -2.55, "PBEsol": -2.33}, {"member": "bare Ru(0001)", "note": "1s of C in Ru(chd)(CO)3, bonded to O and Ru, and to 3 Ru of the surface; counted from free Ru(chd)(CO)3's C bonded to O and Ru; its sort is unchecked against measurements", "r²SCAN": -2.62, "RPBE": -2.49, "PBEsol": -2.28}, {"member": "Ru(0001), with a quarter layer of O in hcp hollows (2×2)", "note": "1s of C in Ru(chd)(CO)3, bonded to O and Ru, and to 3 Ru of the surface; counted from free Ru(chd)(CO)3's C bonded to O and Ru; its sort is unchecked against measurements", "r²SCAN": -2.37, "RPBE": -2.25, "PBEsol": -2.07}, {"member": "bare Mo(110)", "note": "1s of C in Ru(chd)(CO)3, bonded to O and Ru, and to 3 Mo of the surface; counted from free Ru(chd)(CO)3's C bonded to O and Ru; its sort is unchecked against measurements", "r²SCAN": -3.69, "RPBE": -3.5, "PBEsol": -3.29}, {"member": "Mo(110), with half a layer of O in threefold hollows (2×1)", "note": "1s of C in Ru(chd)(CO)3, bonded to O and Ru, and to 3 Mo of the surface; counted from free Ru(chd)(CO)3's C bonded to O and Ru; its sort is unchecked against measurements", "r²SCAN": -3.27, "RPBE": -3.11, "PBEsol": -2.94}, {"member": "bare W(110)", "note": "1s of C in Ru(chd)(CO)3, bonded to O and Ru, and to 3 W of the surface; counted from free Ru(chd)(CO)3's C bonded to O and Ru; its own record has a doubt; its sort is unchecked against measurements", "r²SCAN": -3.48, "RPBE": -3.36, "PBEsol": -3.21}, {"member": "bare TiN(100)", "note": "1s of C in Ru(chd)(CO)3, bonded to O and Ru, and to Ti of the surface; counted from free Ru(chd)(CO)3's C bonded to O and Ru; its sort is unchecked against measurements", "r²SCAN": -5.46, "RPBE": -5.29, "PBEsol": -5.09}, {"member": "hydroxylated α-Al₂O₃(0001), with 15.3 bridging OH per nm²", "note": "1s of C in Ru(chd)(CO)3 (which has no bond to the surface), bonded to O and Ru; counted from free Ru(chd)(CO)3's C bonded to O and Ru; its own record has a doubt; its sort is unchecked against measurements. Its energy was slow to settle, probably as electrons drifted into a level that the hole pulls down, so every functional's value may include some or all of that transfer.", "PBEsol": -0.94}, {"member": "hydroxylated monoclinic HfO₂(-111), with 2.3 terminal OH and 2.3 bridging OH per nm²", "note": "1s of C in Ru(chd)(CO)3, bonded to O and Ru; counted from free Ru(chd)(CO)3's C bonded to O and Ru; its own record has a doubt; its sort is unchecked against measurements. Its energy was slow to settle, probably as electrons drifted into a level that the hole pulls down, so every functional's value may include some or all of that transfer.", "HSE06": -0.19, "PBEsol": -0.3}, {"member": "amorphous SiO₂ with 4.1 OH per nm²", "note": "1s of C in Ru(chd)(CO)3 (which has no bond to the surface), bonded to O and Ru; the mean of 2 at -0.28 and 1 at -0.28 in r²SCAN; counted from free Ru(chd)(CO)3's C bonded to O and Ru; its sort is unchecked against measurements", "r²SCAN": -0.28, "HSE06": -0.3, "PBEsol": -0.33}]}, {"quantity": "O 1s binding energy from the Fermi level, in eV", "methods_and_checks": ["Plane-wave PAW DFT in VASP 6.6.1, as the difference of total energies with and without a core hole, corrected on a surface for the hole's periodic images. Each functional takes the same structure, which r²SCAN+rVV10 in our DFT code relaxed, mostly from a learned potential's proposal. Each element's binding energies are tied to one measured line, so the functionals' agreement on their size shows little, and it's their changes between members that test them. The runs have a frozen core, and on our test molecules r²SCAN's 2p shifts of Al, Si, P and S were on average 6 to 7% larger than all-electron PySCF's, by up to 0.6 eV, and some metals' were off by as large a share or more. A small shift whose initial- and final-state parts nearly cancel can be off by a larger one. A member with unlike atoms of an element gives the sort that its note names. Unless the quantity names an element, that atom can be of another element from one member to the next, as the one that binds comes first. Outside metals each face has its own zero, its vacuum level, so a change of binding energy between faces includes that of their potentials, and spectra wouldn't show it as it stands. Members can differ in their site and coverage, and their own records have the known errors."], "members": [{"member": "bare Cu(111)", "note": "1s of O in Ru(chd)(CO)3, bonded to C; its own record has a doubt; its sort is unchecked against measurements", "r²SCAN": 531.93, "RPBE": 531.89, "PBEsol": 531.97}, {"member": "bare Co(0001)", "note": "1s of O in Ru(chd)(CO)3, bonded to C, and to 2 Co of the surface; its sort is unchecked against measurements", "r²SCAN": 531.52, "RPBE": 531.48, "PBEsol": 531.64}, {"member": "bare Ru(0001)", "note": "1s of O in Ru(chd)(CO)3, bonded to C, and to Ru of the surface; its sort is unchecked against measurements", "r²SCAN": 530.87, "RPBE": 530.89, "PBEsol": 531.03}, {"member": "Ru(0001), with a quarter layer of O in hcp hollows (2×2)", "note": "1s of O in Ru(chd)(CO)3, bonded to C, and to Ru of the surface; its sort is unchecked against measurements", "r²SCAN": 531.07, "RPBE": 531.09, "PBEsol": 531.23}, {"member": "bare Mo(110)", "note": "1s of O in Ru(chd)(CO)3, bonded to C, and to 2 Mo of the surface; its sort is unchecked against measurements", "r²SCAN": 531.33, "RPBE": 531.37, "PBEsol": 531.55}, {"member": "Mo(110), with half a layer of O in threefold hollows (2×1)", "note": "1s of O in Ru(chd)(CO)3, bonded to C, and to 2 Mo of the surface; its sort is unchecked against measurements", "r²SCAN": 531.45, "RPBE": 531.48, "PBEsol": 531.66}, {"member": "bare W(110)", "note": "1s of O in Ru(chd)(CO)3, bonded to C, and to W of the surface; its own record has a doubt; its sort is unchecked against measurements", "r²SCAN": 530.73, "RPBE": 530.79, "PBEsol": 530.95}, {"member": "bare TiN(100)", "note": "1s of O in Ru(chd)(CO)3, bonded to C, and to Ti of the surface; the mean of 1 at 531.97 and 2 at 533.37 in r²SCAN; its sort is unchecked against measurements", "r²SCAN": 532.9, "RPBE": 532.75, "PBEsol": 532.87}], "agreement": {"margin": 0.1, "all methods": {"on_each_member's_sign": {"agree": 8, "disagree": 0}, "on_each_pair's_order": {"agree": 25, "disagree": 0, "too_close_to_tell": 3}}, "RPBE against r²SCAN": {"on_each_member's_sign": {"agree": 8, "disagree": 0}, "on_each_pair's_order": {"agree": 26, "disagree": 0, "too_close_to_tell": 2}, "mean_difference": -0.0075, "mean_absolute_difference_as_percent_of_the_mean_size": 0.0, "mean_absolute_difference_in_changes_between_members_as_percent_of_their_mean_size": 9.5}, "PBEsol against r²SCAN": {"on_each_member's_sign": {"agree": 8, "disagree": 0}, "on_each_pair's_order": {"agree": 25, "disagree": 0, "too_close_to_tell": 3}, "mean_difference": 0.137, "mean_absolute_difference_as_percent_of_the_mean_size": 0.0, "mean_absolute_difference_in_changes_between_members_as_percent_of_their_mean_size": 13.3}}}, {"quantity": "shift from free Ru(chd)(CO)3's O bonded to C, in eV", "methods_and_checks": ["Plane-wave PAW DFT in VASP 6.6.1, as the difference of total energies with and without a core hole, corrected on a surface for the hole's periodic images. Each functional takes the same structure, which r²SCAN+rVV10 in our DFT code relaxed, mostly from a learned potential's proposal. Each element's binding energies are tied to one measured line, so the functionals' agreement on their size shows little, and it's their changes between members that test them. The runs have a frozen core, and on our test molecules r²SCAN's 2p shifts of Al, Si, P and S were on average 6 to 7% larger than all-electron PySCF's, by up to 0.6 eV, and some metals' were off by as large a share or more. A small shift whose initial- and final-state parts nearly cancel can be off by a larger one. A member with unlike atoms of an element gives the sort that its note names. Unless the quantity names an element, that atom can be of another element from one member to the next, as the one that binds comes first. Outside metals each face has its own zero, its vacuum level, so a change of binding energy between faces includes that of their potentials, and spectra wouldn't show it as it stands. Members can differ in their site and coverage, and their own records have the known errors."], "members": [{"member": "bare Cu(111)", "note": "1s of O in Ru(chd)(CO)3, bonded to C; counted from free Ru(chd)(CO)3's O bonded to C; its own record has a doubt; its sort is unchecked against measurements", "r²SCAN": -2.4, "RPBE": -2.5, "PBEsol": -2.31}, {"member": "bare Co(0001)", "note": "1s of O in Ru(chd)(CO)3, bonded to C, and to 2 Co of the surface; counted from free Ru(chd)(CO)3's O bonded to C; its sort is unchecked against measurements", "r²SCAN": -2.66, "RPBE": -2.75, "PBEsol": -2.47}, {"member": "bare Ru(0001)", "note": "1s of O in Ru(chd)(CO)3, bonded to C, and to Ru of the surface; counted from free Ru(chd)(CO)3's O bonded to C; its sort is unchecked against measurements", "r²SCAN": -3.26, "RPBE": -3.25, "PBEsol": -2.99}, {"member": "Ru(0001), with a quarter layer of O in hcp hollows (2×2)", "note": "1s of O in Ru(chd)(CO)3, bonded to C, and to Ru of the surface; counted from free Ru(chd)(CO)3's O bonded to C; its sort is unchecked against measurements", "r²SCAN": -2.9, "RPBE": -2.89, "PBEsol": -2.66}, {"member": "bare Mo(110)", "note": "1s of O in Ru(chd)(CO)3, bonded to C, and to 2 Mo of the surface; counted from free Ru(chd)(CO)3's O bonded to C; its sort is unchecked against measurements", "r²SCAN": -3.22, "RPBE": -3.19, "PBEsol": -2.91}, {"member": "Mo(110), with half a layer of O in threefold hollows (2×1)", "note": "1s of O in Ru(chd)(CO)3, bonded to C, and to 2 Mo of the surface; counted from free Ru(chd)(CO)3's O bonded to C; its sort is unchecked against measurements", "r²SCAN": -2.63, "RPBE": -2.61, "PBEsol": -2.38}, {"member": "bare W(110)", "note": "1s of O in Ru(chd)(CO)3, bonded to C, and to W of the surface; counted from free Ru(chd)(CO)3's O bonded to C; its own record has a doubt; its sort is unchecked against measurements", "r²SCAN": -3.53, "RPBE": -3.53, "PBEsol": -3.34}, {"member": "bare TiN(100)", "note": "1s of O in Ru(chd)(CO)3, bonded to C, and to Ti of the surface; the mean of 1 at -4.51 and 2 at -3.10 in r²SCAN; counted from free Ru(chd)(CO)3's O bonded to C; its sort is unchecked against measurements", "r²SCAN": -3.57, "RPBE": -3.63, "PBEsol": -3.42}, {"member": "hydroxylated α-Al₂O₃(0001), with 15.3 bridging OH per nm²", "note": "1s of O in Ru(chd)(CO)3 (which has no bond to the surface), bonded to C; counted from free Ru(chd)(CO)3's O bonded to C; its sort is unchecked against measurements", "r²SCAN": -0.89, "HSE06": -0.9, "PBEsol": -0.92}, {"member": "hydroxylated monoclinic HfO₂(-111), with 2.3 terminal OH and 2.3 bridging OH per nm²", "note": "1s of O in Ru(chd)(CO)3, bonded to C, and to Hf of the surface; counted from free Ru(chd)(CO)3's O bonded to C; its sort is unchecked against measurements", "r²SCAN": -0.15, "HSE06": -0.18, "PBEsol": -0.23}, {"member": "amorphous SiO₂ with 4.1 OH per nm²", "note": "1s of O in Ru(chd)(CO)3 (which has no bond to the surface), bonded to C; counted from free Ru(chd)(CO)3's O bonded to C; its sort is unchecked against measurements", "r²SCAN": -0.45, "HSE06": -0.47, "PBEsol": -0.51}], "agreement": {"margin": 0.1, "all methods": {"on_each_member's_sign": {"agree": 11, "disagree": 0}, "on_each_pair's_order": {"agree": 51, "disagree": 0, "too_close_to_tell": 4}}, "PBEsol against r²SCAN": {"on_each_member's_sign": {"agree": 11, "disagree": 0}, "on_each_pair's_order": {"agree": 51, "disagree": 0, "too_close_to_tell": 4}, "mean_difference": 0.138, "mean_absolute_difference_as_percent_of_the_mean_size": 7.2, "mean_absolute_difference_in_changes_between_members_as_percent_of_their_mean_size": 11.6}, "RPBE against r²SCAN": {"on_each_member's_sign": {"agree": 8, "disagree": 0}, "on_each_pair's_order": {"agree": 25, "disagree": 0, "too_close_to_tell": 3}, "mean_difference": -0.0225, "mean_absolute_difference_as_percent_of_the_mean_size": 1.3, "mean_absolute_difference_in_changes_between_members_as_percent_of_their_mean_size": 11.3}, "HSE06 against r²SCAN": {"on_each_member's_sign": {"agree": 3, "disagree": 0}, "on_each_pair's_order": {"agree": 3, "disagree": 0}, "mean_difference": -0.02, "mean_absolute_difference_as_percent_of_the_mean_size": 4.0, "mean_absolute_difference_in_changes_between_members_as_percent_of_their_mean_size": 2.7}}}, {"quantity": "shift from free Ru(chd)(CO)3's C bonded to H, 2 C and Ru, in eV", "methods_and_checks": ["Plane-wave PAW DFT in VASP 6.6.1, as the difference of total energies with and without a core hole, corrected on a surface for the hole's periodic images. Each functional takes the same structure, which r²SCAN+rVV10 in our DFT code relaxed, mostly from a learned potential's proposal. Each element's binding energies are tied to one measured line, so the functionals' agreement on their size shows little, and it's their changes between members that test them. The runs have a frozen core, and on our test molecules r²SCAN's 2p shifts of Al, Si, P and S were on average 6 to 7% larger than all-electron PySCF's, by up to 0.6 eV, and some metals' were off by as large a share or more. A small shift whose initial- and final-state parts nearly cancel can be off by a larger one. A member with unlike atoms of an element gives the sort that its note names. Unless the quantity names an element, that atom can be of another element from one member to the next, as the one that binds comes first. Outside metals each face has its own zero, its vacuum level, so a change of binding energy between faces includes that of their potentials, and spectra wouldn't show it as it stands. Members can differ in their site and coverage, and their own records have the known errors."], "members": [{"member": "bare Cu(111)", "note": "1s of C in Ru(chd)(CO)3, bonded to H and 2 C, and to Cu of the surface; counted from free Ru(chd)(CO)3's C bonded to H, 2 C and Ru (the one at 290.13 eV in r²SCAN, 1.43, 1.51 and 2.22 Å from its heavy neighbours); its own record has a doubt; its sort is unchecked against measurements. Of its like atoms that share a line, only the one with the hole gives the shift. They differ in the gas, so a step to another member can include a change of atom.", "r²SCAN": -1.54, "RPBE": -1.71, "PBEsol": -1.54}, {"member": "bare Co(0001)", "note": "1s of C in Ru(chd)(CO)3, bonded to H, 2 C and Ru; counted from free Ru(chd)(CO)3's C bonded to H, 2 C and Ru (the one at 290.13 eV in r²SCAN, 1.43, 1.51 and 2.22 Å from its heavy neighbours); its sort is unchecked against measurements. Of its like atoms that share a line, only the one with the hole gives the shift. They differ in the gas, so a step to another member can include a change of atom.", "r²SCAN": -1.13, "RPBE": -1.25, "PBEsol": -1.07}, {"member": "bare Ru(0001)", "note": "1s of C in Ru(chd)(CO)3, bonded to H, 2 C and Ru; counted from free Ru(chd)(CO)3's C bonded to H, 2 C and Ru (the one at 290.13 eV in r²SCAN, 1.43, 1.51 and 2.22 Å from its heavy neighbours); its own record has a doubt; its sort is unchecked against measurements. Of its like atoms that share a line, only the one with the hole gives the shift. They differ in the gas, so a step to another member can include a change of atom.", "r²SCAN": -1.16, "RPBE": -1.21, "PBEsol": -1.04}, {"member": "Ru(0001), with a quarter layer of O in hcp hollows (2×2)", "note": "1s of C in Ru(chd)(CO)3, bonded to H, 2 C and Ru; counted from free Ru(chd)(CO)3's C bonded to H, 2 C and Ru (the one at 290.13 eV in r²SCAN, 1.43, 1.51 and 2.22 Å from its heavy neighbours); its sort is unchecked against measurements. Of its like atoms that share a line, only the one with the hole gives the shift. They differ in the gas, so a step to another member can include a change of atom.", "r²SCAN": -1.01, "RPBE": -1.06, "PBEsol": -0.89}, {"member": "bare Mo(110)", "note": "1s of C in Ru(chd)(CO)3, bonded to H, 2 C and Ru; counted from free Ru(chd)(CO)3's C bonded to H, 2 C and Ru (the one at 290.13 eV in r²SCAN, 1.43, 1.51 and 2.22 Å from its heavy neighbours); its own record has a doubt; its sort is unchecked against measurements. Of its like atoms that share a line, only the one with the hole gives the shift. They differ in the gas, so a step to another member can include a change of atom.", "r²SCAN": -1.48, "RPBE": -1.55, "PBEsol": -1.38}, {"member": "Mo(110), with half a layer of O in threefold hollows (2×1)", "note": "1s of C in Ru(chd)(CO)3, bonded to H, 2 C and Ru; counted from free Ru(chd)(CO)3's C bonded to H, 2 C and Ru (the one at 290.13 eV in r²SCAN, 1.43, 1.51 and 2.22 Å from its heavy neighbours); its sort is unchecked against measurements. Of its like atoms that share a line, only the one with the hole gives the shift. They differ in the gas, so a step to another member can include a change of atom.", "r²SCAN": -0.99, "RPBE": -1.08, "PBEsol": -0.94}, {"member": "bare W(110)", "note": "1s of C in Ru(chd)(CO)3, bonded to H and 2 C, and to 3 W of the surface; counted from free Ru(chd)(CO)3's C bonded to H, 2 C and Ru (the one at 290.13 eV in r²SCAN, 1.43, 1.51 and 2.22 Å from its heavy neighbours); its own record has a doubt; its sort is unchecked against measurements", "r²SCAN": -0.35, "RPBE": -0.46, "PBEsol": -0.34}, {"member": "bare TiN(100)", "note": "1s of C in Ru(chd)(CO)3, bonded to H, 2 C and Ru; counted from free Ru(chd)(CO)3's C bonded to H, 2 C and Ru (the one at 290.13 eV in r²SCAN, 1.43, 1.51 and 2.22 Å from its heavy neighbours); its own record has a doubt; its sort is unchecked against measurements. With a hole in every cell the work function is under 2 eV, so the species probably draws too many electrons. Of its like atoms that share a line, only the one with the hole gives the shift. They differ in the gas, so a step to another member can include a change of atom.", "r²SCAN": -2.7, "RPBE": -2.74, "PBEsol": -2.61}, {"member": "hydroxylated α-Al₂O₃(0001), with 15.3 bridging OH per nm²", "note": "1s of C in Ru(chd)(CO)3 (which has no bond to the surface), bonded to H, 2 C and Ru; counted from free Ru(chd)(CO)3's C bonded to H, 2 C and Ru (the one at 290.13 eV in r²SCAN, 1.43, 1.51 and 2.22 Å from its heavy neighbours); its sort is unchecked against measurements. Of its like atoms that share a line, only the one with the hole gives the shift. They differ in the gas, so a step to another member can include a change of atom.", "r²SCAN": -0.88, "HSE06": -0.88}, {"member": "hydroxylated monoclinic HfO₂(-111), with 2.3 terminal OH and 2.3 bridging OH per nm²", "note": "1s of C in Ru(chd)(CO)3, bonded to H, 2 C and Ru; counted from free Ru(chd)(CO)3's C bonded to H, 2 C and Ru (the one at 290.13 eV in r²SCAN, 1.43, 1.51 and 2.22 Å from its heavy neighbours); its sort is unchecked against measurements. Of its like atoms that share a line, only the one with the hole gives the shift. They differ in the gas, so a step to another member can include a change of atom.", "r²SCAN": -0.19, "HSE06": -0.19, "PBEsol": -0.25}, {"member": "amorphous SiO₂ with 4.1 OH per nm²", "note": "1s of C in Ru(chd)(CO)3 (which has no bond to the surface), bonded to H, 2 C and Ru; counted from free Ru(chd)(CO)3's C bonded to H, 2 C and Ru (the one at 290.13 eV in r²SCAN, 1.43, 1.51 and 2.22 Å from its heavy neighbours); its sort is unchecked against measurements. Of its like atoms that share a line, only the one with the hole gives the shift. They differ in the gas, so a step to another member can include a change of atom.", "r²SCAN": -0.34, "HSE06": -0.36, "PBEsol": -0.39}]}, {"quantity": "shift from free Ru(chd)(CO)3's C bonded to 2 H and 2 C, in eV", "methods_and_checks": ["Plane-wave PAW DFT in VASP 6.6.1, as the difference of total energies with and without a core hole, corrected on a surface for the hole's periodic images. Each functional takes the same structure, which r²SCAN+rVV10 in our DFT code relaxed, mostly from a learned potential's proposal. Each element's binding energies are tied to one measured line, so the functionals' agreement on their size shows little, and it's their changes between members that test them. The runs have a frozen core, and on our test molecules r²SCAN's 2p shifts of Al, Si, P and S were on average 6 to 7% larger than all-electron PySCF's, by up to 0.6 eV, and some metals' were off by as large a share or more. A small shift whose initial- and final-state parts nearly cancel can be off by a larger one. A member with unlike atoms of an element gives the sort that its note names. Unless the quantity names an element, that atom can be of another element from one member to the next, as the one that binds comes first. Outside metals each face has its own zero, its vacuum level, so a change of binding energy between faces includes that of their potentials, and spectra wouldn't show it as it stands. Members can differ in their site and coverage, and their own records have the known errors."], "members": [{"member": "bare Cu(111)", "note": "1s of C in Ru(chd)(CO)3, bonded to 2 H and 2 C; counted from free Ru(chd)(CO)3's C bonded to 2 H and 2 C; its own record has a doubt; its sort is unchecked against measurements", "RPBE": -1.05, "PBEsol": -0.9}, {"member": "bare Co(0001)", "note": "1s of C in Ru(chd)(CO)3, bonded to 2 H and 2 C; counted from free Ru(chd)(CO)3's C bonded to 2 H and 2 C; its own record has a doubt; its sort is unchecked against measurements. With a hole in every cell the work function is under 2 eV, so the species probably draws too many electrons.", "r²SCAN": -0.8, "PBEsol": -0.74}, {"member": "bare Ru(0001)", "note": "1s of C in Ru(chd)(CO)3, bonded to 2 H and 2 C; counted from free Ru(chd)(CO)3's C bonded to 2 H and 2 C; its own record has a doubt; its sort is unchecked against measurements", "r²SCAN": -0.87, "PBEsol": -0.75}, {"member": "Ru(0001), with a quarter layer of O in hcp hollows (2×2)", "note": "1s of C in Ru(chd)(CO)3, bonded to 2 H and 2 C; counted from free Ru(chd)(CO)3's C bonded to 2 H and 2 C; its sort is unchecked against measurements", "r²SCAN": -0.71, "RPBE": -0.75, "PBEsol": -0.61}, {"member": "bare Mo(110)", "note": "1s of C in Ru(chd)(CO)3, bonded to 2 H and 2 C; counted from free Ru(chd)(CO)3's C bonded to 2 H and 2 C; its own record has a doubt; its sort is unchecked against measurements", "r²SCAN": -1.22, "RPBE": -1.27, "PBEsol": -1.12}, {"member": "Mo(110), with half a layer of O in threefold hollows (2×1)", "note": "1s of C in Ru(chd)(CO)3, bonded to 2 H and 2 C; counted from free Ru(chd)(CO)3's C bonded to 2 H and 2 C; its own record has a doubt; its sort is unchecked against measurements. With a hole in every cell the work function is under 2 eV, so the species probably draws too many electrons.", "r²SCAN": -0.38, "RPBE": -0.43, "PBEsol": -0.32}, {"member": "bare W(110)", "note": "1s of C in Ru(chd)(CO)3, bonded to 2 H and 2 C, and to W of the surface; counted from free Ru(chd)(CO)3's C bonded to 2 H and 2 C; its own record has a doubt; its sort is unchecked against measurements", "r²SCAN": -0.62, "RPBE": -0.77, "PBEsol": -0.63}, {"member": "bare TiN(100)", "note": "1s of C in Ru(chd)(CO)3, bonded to 2 H and 2 C; counted from free Ru(chd)(CO)3's C bonded to 2 H and 2 C; its own record has a doubt; its sort is unchecked against measurements. With a hole in every cell the work function is under 2 eV, so the species probably draws too many electrons.", "r²SCAN": -2.23, "RPBE": -2.26, "PBEsol": -2.14}, {"member": "hydroxylated α-Al₂O₃(0001), with 15.3 bridging OH per nm²", "note": "1s of C in Ru(chd)(CO)3 (which has no bond to the surface), bonded to 2 H and 2 C; counted from free Ru(chd)(CO)3's C bonded to 2 H and 2 C; its sort is unchecked against measurements", "r²SCAN": -0.79, "HSE06": -0.79, "PBEsol": -0.82}, {"member": "hydroxylated monoclinic HfO₂(-111), with 2.3 terminal OH and 2.3 bridging OH per nm²", "note": "1s of C in Ru(chd)(CO)3, bonded to 2 H and 2 C; counted from free Ru(chd)(CO)3's C bonded to 2 H and 2 C; its sort is unchecked against measurements", "r²SCAN": -0.12, "HSE06": -0.13, "PBEsol": -0.18}, {"member": "amorphous SiO₂ with 4.1 OH per nm²", "note": "1s of C in Ru(chd)(CO)3 (which has no bond to the surface), bonded to 2 H and 2 C; counted from free Ru(chd)(CO)3's C bonded to 2 H and 2 C; its sort is unchecked against measurements", "r²SCAN": -0.47, "HSE06": -0.48, "PBEsol": -0.53}]}, {"quantity": "shift from the substrate's own line, of a surface atom that the species has changed, in eV", "methods_and_checks": ["Plane-wave PAW DFT in VASP 6.6.1, as the difference of total energies with and without a core hole, corrected on a surface for the hole's periodic images. Each functional takes the same structure, which r²SCAN+rVV10 in our DFT code relaxed, mostly from a learned potential's proposal. Each element's binding energies are tied to one measured line, so the functionals' agreement on their size shows little, and it's their changes between members that test them. The runs have a frozen core, and on our test molecules r²SCAN's 2p shifts of Al, Si, P and S were on average 6 to 7% larger than all-electron PySCF's, by up to 0.6 eV, and some metals' were off by as large a share or more. A small shift whose initial- and final-state parts nearly cancel can be off by a larger one. A member with unlike atoms of an element gives the sort that its note names. Unless the quantity names an element, that atom can be of another element from one member to the next, as the one that binds comes first. Outside metals each face has its own zero, its vacuum level, so a change of binding energy between faces includes that of their potentials, and spectra wouldn't show it as it stands. Members can differ in their site and coverage, and their own records have the known errors."], "members": [{"member": "bare Cu(111)", "note": "2p3/2 of surface Cu bonded to 9 Cu, and to C of the species; its own record has a doubt; its sort is unchecked against measurements", "r²SCAN": 0.09, "RPBE": 0.08, "PBEsol": 0.08}, {"member": "bare Co(0001)", "note": "2p3/2 of surface Co bonded to 9 Co, and to C of the species; its own record has a doubt; its sort is unchecked against measurements", "r²SCAN": -0.04, "RPBE": -0.08, "PBEsol": -0.09}, {"member": "bare Ru(0001)", "note": "3d5/2 of surface Ru bonded to 9 Ru, and to O and C of the species; its sort is unchecked against measurements", "r²SCAN": -0.06, "RPBE": -0.06, "PBEsol": -0.05}, {"member": "Ru(0001), with a quarter layer of O in hcp hollows (2×2)", "note": "3d5/2 of surface Ru bonded to 9 Ru, and to O and C of the species; its sort is unchecked against measurements", "r²SCAN": -0.17, "RPBE": -0.15, "PBEsol": -0.14}, {"member": "bare Mo(110)", "note": "3d5/2 of surface Mo bonded to 10 Mo, and to O and C of the species; its sort is unchecked against measurements", "r²SCAN": -0.04, "RPBE": -0.05, "PBEsol": -0.05}, {"member": "Mo(110), with half a layer of O in threefold hollows (2×1)", "note": "3d5/2 of surface Mo bonded to O and 10 Mo, and to C of the species; its sort is unchecked against measurements", "r²SCAN": 0.02, "RPBE": -0.01, "PBEsol": -0.01}, {"member": "bare W(110)", "note": "4f7/2 of surface W bonded to 10 W, and to O and C of the species; its own record has a doubt; its sort is unchecked against measurements", "r²SCAN": 0.2, "RPBE": 0.18, "PBEsol": 0.18}, {"member": "bare TiN(100)", "note": "2p3/2 of surface Ti bonded to 5 N, and to O of the species; its sort is unchecked against measurements", "r²SCAN": 0.18, "RPBE": 0.14, "PBEsol": 0.14}, {"member": "hydroxylated monoclinic HfO₂(-111), with 2.3 terminal OH and 2.3 bridging OH per nm²", "note": "4f7/2 of surface Hf bonded to 6 O, and to O of the species; its sort is unchecked against measurements", "r²SCAN": 0.21, "HSE06": 0.24, "PBEsol": 0.2}], "agreement": {"margin": 0.1, "all methods": {"on_each_member's_sign": {"agree": 4, "disagree": 0, "too_close_to_tell": 5}, "on_each_pair's_order": {"agree": 21, "disagree": 0, "too_close_to_tell": 15}}, "PBEsol against r²SCAN": {"on_each_member's_sign": {"agree": 4, "disagree": 0, "too_close_to_tell": 5}, "on_each_pair's_order": {"agree": 21, "disagree": 0, "too_close_to_tell": 15}, "mean_difference": -0.0144, "mean_absolute_difference_as_percent_of_the_mean_size": 20.8, "mean_absolute_difference_in_changes_between_members_as_percent_of_their_mean_size": 18.1}, "RPBE against r²SCAN": {"on_each_member's_sign": {"agree": 3, "disagree": 0, "too_close_to_tell": 5}, "on_each_pair's_order": {"agree": 15, "disagree": 0, "too_close_to_tell": 13}, "mean_difference": -0.0162, "mean_absolute_difference_as_percent_of_the_mean_size": null, "mean_absolute_difference_in_changes_between_members_as_percent_of_their_mean_size": 16.3}}}, {"quantity": "Ru 3d5/2 binding energy from the clean face's vacuum level, in eV", "methods_and_checks": ["Plane-wave PAW DFT in VASP 6.6.1, as the difference of total energies with and without a core hole, corrected on a surface for the hole's periodic images. Each functional takes the same structure, which r²SCAN+rVV10 in our DFT code relaxed, mostly from a learned potential's proposal. Each element's binding energies are tied to one measured line, so the functionals' agreement on their size shows little, and it's their changes between members that test them. The runs have a frozen core, and on our test molecules r²SCAN's 2p shifts of Al, Si, P and S were on average 6 to 7% larger than all-electron PySCF's, by up to 0.6 eV, and some metals' were off by as large a share or more. A small shift whose initial- and final-state parts nearly cancel can be off by a larger one. A member with unlike atoms of an element gives the sort that its note names. Unless the quantity names an element, that atom can be of another element from one member to the next, as the one that binds comes first. Outside metals each face has its own zero, its vacuum level, so a change of binding energy between faces includes that of their potentials, and spectra wouldn't show it as it stands. Members can differ in their site and coverage, and their own records have the known errors."], "members": [{"member": "hydroxylated α-Al₂O₃(0001), with 15.3 bridging OH per nm²", "note": "3d5/2 of Ru in Ru(chd)(CO)3 (which has no bond to the surface), bonded to 7 C; its sort is unchecked against measurements", "r²SCAN": 286.56, "HSE06": 286.42, "PBEsol": 286.36}, {"member": "hydroxylated monoclinic HfO₂(-111), with 2.3 terminal OH and 2.3 bridging OH per nm²", "note": "3d5/2 of Ru in Ru(chd)(CO)3, bonded to 7 C; its sort is unchecked against measurements", "r²SCAN": 287.24, "HSE06": 287.09, "PBEsol": 286.99}, {"member": "amorphous SiO₂ with 4.1 OH per nm²", "note": "3d5/2 of Ru in Ru(chd)(CO)3 (which has no bond to the surface), bonded to 7 C; its sort is unchecked against measurements", "r²SCAN": 287.14, "HSE06": 286.97, "PBEsol": 286.9}], "agreement": {"margin": 0.1, "all methods": {"on_each_member's_sign": {"agree": 3, "disagree": 0}, "on_each_pair's_order": {"agree": 2, "disagree": 0, "too_close_to_tell": 1}}, "HSE06 against r²SCAN": {"on_each_member's_sign": {"agree": 3, "disagree": 0}, "on_each_pair's_order": {"agree": 2, "disagree": 0, "too_close_to_tell": 1}, "mean_difference": -0.153, "mean_absolute_difference_as_percent_of_the_mean_size": 0.1, "mean_absolute_difference_in_changes_between_members_as_percent_of_their_mean_size": 4.4}, "PBEsol against r²SCAN": {"on_each_member's_sign": {"agree": 3, "disagree": 0}, "on_each_pair's_order": {"agree": 2, "disagree": 0, "too_close_to_tell": 1}, "mean_difference": -0.23, "mean_absolute_difference_as_percent_of_the_mean_size": 0.1, "mean_absolute_difference_in_changes_between_members_as_percent_of_their_mean_size": 7.4}}}, {"quantity": "O 1s binding energy from the clean face's vacuum level, in eV", "methods_and_checks": ["Plane-wave PAW DFT in VASP 6.6.1, as the difference of total energies with and without a core hole, corrected on a surface for the hole's periodic images. Each functional takes the same structure, which r²SCAN+rVV10 in our DFT code relaxed, mostly from a learned potential's proposal. Each element's binding energies are tied to one measured line, so the functionals' agreement on their size shows little, and it's their changes between members that test them. The runs have a frozen core, and on our test molecules r²SCAN's 2p shifts of Al, Si, P and S were on average 6 to 7% larger than all-electron PySCF's, by up to 0.6 eV, and some metals' were off by as large a share or more. A small shift whose initial- and final-state parts nearly cancel can be off by a larger one. A member with unlike atoms of an element gives the sort that its note names. Unless the quantity names an element, that atom can be of another element from one member to the next, as the one that binds comes first. Outside metals each face has its own zero, its vacuum level, so a change of binding energy between faces includes that of their potentials, and spectra wouldn't show it as it stands. Members can differ in their site and coverage, and their own records have the known errors."], "members": [{"member": "hydroxylated α-Al₂O₃(0001), with 15.3 bridging OH per nm²", "note": "1s of O in Ru(chd)(CO)3 (which has no bond to the surface), bonded to C; its sort is unchecked against measurements", "r²SCAN": 538.29, "HSE06": 538.35, "PBEsol": 538.27}, {"member": "hydroxylated monoclinic HfO₂(-111), with 2.3 terminal OH and 2.3 bridging OH per nm²", "note": "1s of O in Ru(chd)(CO)3, bonded to C, and to Hf of the surface; its sort is unchecked against measurements", "r²SCAN": 539.03, "HSE06": 539.07, "PBEsol": 538.96}, {"member": "amorphous SiO₂ with 4.1 OH per nm²", "note": "1s of O in Ru(chd)(CO)3 (which has no bond to the surface), bonded to C; its sort is unchecked against measurements", "r²SCAN": 538.73, "HSE06": 538.78, "PBEsol": 538.69}], "agreement": {"margin": 0.1, "all methods": {"on_each_member's_sign": {"agree": 3, "disagree": 0}, "on_each_pair's_order": {"agree": 3, "disagree": 0}}, "HSE06 against r²SCAN": {"on_each_member's_sign": {"agree": 3, "disagree": 0}, "on_each_pair's_order": {"agree": 3, "disagree": 0}, "mean_difference": 0.05, "mean_absolute_difference_as_percent_of_the_mean_size": 0.0, "mean_absolute_difference_in_changes_between_members_as_percent_of_their_mean_size": 2.7}, "PBEsol against r²SCAN": {"on_each_member's_sign": {"agree": 3, "disagree": 0}, "on_each_pair's_order": {"agree": 3, "disagree": 0}, "mean_difference": -0.0433, "mean_absolute_difference_as_percent_of_the_mean_size": 0.0, "mean_absolute_difference_in_changes_between_members_as_percent_of_their_mean_size": 6.8}}}, {"quantity": "C 1s binding energy from the clean face's vacuum level, in eV", "methods_and_checks": ["Plane-wave PAW DFT in VASP 6.6.1, as the difference of total energies with and without a core hole, corrected on a surface for the hole's periodic images. Each functional takes the same structure, which r²SCAN+rVV10 in our DFT code relaxed, mostly from a learned potential's proposal. Each element's binding energies are tied to one measured line, so the functionals' agreement on their size shows little, and it's their changes between members that test them. The runs have a frozen core, and on our test molecules r²SCAN's 2p shifts of Al, Si, P and S were on average 6 to 7% larger than all-electron PySCF's, by up to 0.6 eV, and some metals' were off by as large a share or more. A small shift whose initial- and final-state parts nearly cancel can be off by a larger one. A member with unlike atoms of an element gives the sort that its note names. Unless the quantity names an element, that atom can be of another element from one member to the next, as the one that binds comes first. Outside metals each face has its own zero, its vacuum level, so a change of binding energy between faces includes that of their potentials, and spectra wouldn't show it as it stands. Members can differ in their site and coverage, and their own records have the known errors."], "members": [{"member": "hydroxylated α-Al₂O₃(0001), with 15.3 bridging OH per nm²", "note": "1s of C in Ru(chd)(CO)3 (which has no bond to the surface), bonded to H, 2 C and Ru; its sort is unchecked against measurements", "r²SCAN": 289.25, "HSE06": 289.26, "PBEsol": 289.39}, {"member": "hydroxylated monoclinic HfO₂(-111), with 2.3 terminal OH and 2.3 bridging OH per nm²", "note": "1s of C in Ru(chd)(CO)3, bonded to O and Ru; its own record has a doubt; its sort is unchecked against measurements. Its energy was slow to settle, probably as electrons drifted into a level that the hole pulls down, so every functional's value may include some or all of that transfer.", "HSE06": 293.28, "PBEsol": 292.74}, {"member": "amorphous SiO₂ with 4.1 OH per nm²", "note": "1s of C in Ru(chd)(CO)3 (which has no bond to the surface), bonded to O and Ru; the mean of 2 at 292.76 and 1 at 292.80 in r²SCAN; its sort is unchecked against measurements", "r²SCAN": 292.77, "HSE06": 293.18, "PBEsol": 292.71}]}]}